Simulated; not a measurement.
{"step": "Al(CH3)3F* + IrF5* → Al(CH3)2F* + Ir(CH3)F5*", "face": "IrAl(110)", "about": "Part of a network of reactions for the thermal atomic layer deposition of IrAl on itself. The slab was cut from the crystal at rev-vdW-DF2's lattice (a = 3.006 Å), and is 6.5 Å thick, with its lowest 50% of atoms held and Al and Ir outermost. In rev-vdW-DF2 it had the lowest surface energy, by only 1 to 3%, of 8 endings of 5 low-index faces that aren't polar, each in its smallest cell, at chemical potentials midway between those of the film's equilibria with its two neighbouring solids. In rev-vdW-DF2's tests of this slab with Cl, CO and an adatom, a finer k-mesh than the energies' moved an energy of adsorption by up to 0.04 eV (2.2%), a wider cell (where the site was the same) by 0.02 eV (1.0%), and more held layers by 0.08 eV (4.1%), where the percentages are of those energies' mean size.", "method": "Plane-wave PAW DFT in our DFT code. rev-vdW-DF2 made the structures and vibrations, from starts that learned potentials proposed, and r²SCAN+rVV10, optB88-vdW and RPBE are single points on those structures. optB88-vdW is close kin to rev-vdW-DF2, so their agreement shows little, and RPBE has no dispersion, so it binds large fragments too weakly. A star marks what is adsorbed. Each fragment is alone in its cell on a clean face, where a film that grows is crowded and rough. Energies are electronic, with no zero-point energy unless they say so. The slab is Al56Ir56, with its lowest 56 atoms held, in a cell of 1.79 nm² by 25 Å, with a dipole correction. Its k-mesh is 2×2 shifted for structures and 2×2 shifted for energies, which are extrapolated from a Gaussian smearing of 0.2 eV. Each energy had a search for lower electronic states. rev-vdW-DF2's also tested for a magnet, and the other methods have spin only where it found one. Wavenumbers are with the slab held still, so by the reduced mass the stretch of a bond to one of its atoms is too low, by up to about half where that atom is much the lighter. Reactants and products are each at their lowest found, and apart, from runs that aren't among those timed here. Atoms count as bonded within 1.22 times the sum of their covalent radii plus 0.1 Å, and hollows of different stacking aren't told apart.", "search": "The learned potential PET-MAD began 36 scans and 80 guesses with the bonds half made, and refined the lowest. Another learned potential climbed from 32 copies of the lowest tops. DFT tried 1 of the lowest paths, and a lower one may exist. Moves between sites and conformers are taken to be faster than the step. One calculator jumped between all these structures, which is the likely cause of any warning on its trajectory's energy.", "known_errors": ["Against 15 barriers of small molecules on Ru, Rh, Ir and NiAl, derived from measurements (three are those of functionals that match molecular beams, one of them RPBE), the mean absolute error was 0.41 eV (46% of the mean size) in rev-vdW-DF2, 0.50 (55%) in r²SCAN+rVV10, 0.35 (39%) in optB88-vdW and 0.16 (18%) in RPBE. On average rev-vdW-DF2 put the 7 from the gas 0.56 eV (77%) too low, the 5 splittings on the surface 0.29 eV (31%) too low and the 3 recombinations 0.28 eV (22%) too high. In rev-vdW-DF2, 29 differences between them of over 0.2 eV (0.87 on average) were 58% off, and 86% had the right sign. So rev-vdW-DF2 missed our pass mark (0.2 eV and 25%, with differences under 50% off and 85% right in sign). RPBE met it. Trends between faces are barely tested. No measured case had a halogen, a precursor or a large ligand, or was on Mo or a silicide.", "In all 26 whole reactions that were checked against tabulated enthalpies (of metal halides, carbonyls and RuO₄), all four methods put the way from the gaseous precursor to the film too far uphill, by a mean 1.6 to 1.9 eV a molecule (47% to 57% of the mean size). Their spread doesn't show this error, and how it's shared among the steps is unknown.", "A random 162 steps were searched again on PET-MAD alone, about three times as hard and from another seed. In rev-vdW-DF2 its top was over 0.1 eV lower (about 14% of a typical barrier) in 24, and that much higher in 11. Only 10 of the lower ones were converged saddles that lead to the products, and those were at most 0.5 eV lower.", "As a test of the program alone, VASP made r²SCAN+rVV10 single points on the same structures for 1099 steps of smaller fragments without spin. Its barriers differed from our DFT code's by a mean 0.004 eV (0.6% of their mean size), and by at most 0.03."], "outcome": "On the lowest proposed path DFT couldn't converge this step's saddle, so the barrier is only an estimate, which may be too high or too low. The top is no stationary point: DFT relaxed it with its reacting coordinates held where PET-MAD's path was highest, and with springs on any other bond within the adsorbate that was about to part. ", "reaction_energy_eV": {"rev-vdW-DF2": 0.76, "r²SCAN+rVV10": 0.68, "optB88-vdW": 0.73, "RPBE": 0.15, "range": "0.61 eV, 105% of their mean size (0.08 eV without RPBE)", "signs": "agree"}, "in_rev-vdW-DF2": {"apart": {"Al(CH3)3F*": "Al to 2 Al and 2 Ir; C to 1 Ir (×2); F to 1 Al", "IrF5*": "Ir to 1 Ir; F to 1 Al (×4)", "Al(CH3)2F*": "Al to 2 Al and 2 Ir; C to 1 Ir; F to 1 Al", "Ir(CH3)F5*": "F to 1 Al (×2); F to 1 Ir"}, "at_the_top": {"bonds_to_the_slab_Å": {"Al1–Ir(s)": [2.47, 2.68], "Al1–Al(s)": [2.73], "C2–Ir(s)": [2.42], "C2–Al(s)": [2.54], "H5–Ir(s)": [1.74], "C10–Ir(s)": [2.22], "F14–Al(s)": [1.89], "Ir15–Ir(s)": [2.52], "Ir15–Al(s)": [2.69, 2.69], "F16–Al(s)": [1.89], "F17–Al(s)": [1.88], "F18–Al(s)": [1.78], "F20–Al(s)": [1.8]}, "own_bonds_Å": {"C2–H5": 1.26, "Al1–C6": 1.96, "Al1–C10": 2.41, "Al1–F14": 1.83, "C2–Ir15": 2.33, "Ir15–F16": 2.08, "Ir15–F17": 2.24, "Ir15–F18": 2.28, "Ir15–F19": 1.98, "Ir15–F20": 2.27}, "bader_charge_e": -2.69, "bader_charges_e": {"Al1": 2.22, "C2": -0.38, "C6": -0.72, "C10": -0.35, "F14": -0.94, "Ir15": 0.9, "F16": -0.73, "F17": -0.75, "F18": -0.83, "F19": -0.6, "F20": -0.82}, "work_function_eV": {"clean": 5.18, "with_it": 5.6}, "d_band_centre_of_the_bonded_atoms_when_clean_eV": -1.7, "largest_move_of_a_slab_atom_Å": 0.53, "wavenumbers_cm-1": "186i 169i 24i 5 71 77 90 93 106 116 121 135 143 159 179 198 223 230 234 243 247 258 273 292 308 322 327 338 370 381 404 405 424 486 514 630 656 668 671 709 775 843 1111 1184 1226 1311 1388 1400 1402 1405 1446 1690 2885 2922 2930 2973 2988 3003 3019 3063", "structure_Å": "Al1 0.00 0.00 1.93; C2 -2.81 -3.02 2.05; H3 -2.09 -2.35 2.53; H4 -3.49 -3.46 2.79; H5 -3.68 -2.19 1.65; C6 -0.85 0.17 3.69; H7 -0.35 0.88 4.36; H8 -1.90 0.48 3.59; H9 -0.84 -0.82 4.18; C10 1.69 1.71 2.14; H11 2.63 2.28 2.17; H12 1.91 0.84 2.79; H13 0.94 2.34 2.64; F14 1.29 -1.29 1.94; Ir15 -1.67 -5.04 1.90; F16 -3.64 -5.68 1.87; F17 -0.05 -3.51 1.62; F18 0.44 -5.93 1.97; F19 -1.63 -4.97 3.88; F20 -1.53 -7.31 1.95; Al(s) 1.39 -1.42 0.05; Ir(s) -1.15 -0.47 -0.20; Ir(s) 1.28 1.34 -0.01; Al(s) -1.13 -3.08 0.14; Ir(s) -3.62 -2.23 -0.09; Al(s) -3.69 -4.93 0.13; Ir(s) -1.21 -5.70 -0.49; Al(s) 1.27 -6.56 0.53; Al(s) -1.24 -8.29 0.47"}}, "notes": ["Whatever has over nine atoms other than H is in a wider cell than the rest. Each energy is taken against its own cell's clean slab."], "run_times": ["a search for a fragment's poses with the learned potential PET-MAD (126 atoms): 828 s on 16 vCPUs (AMD EPYC).", "a search for a step's saddles with the learned potential PET-MAD (132 atoms): 5,364 s on 16 vCPUs (Intel Xeon).", "rev-vdW-DF2 search for a saddle and its ends in our DFT code, with the learned potential PET-MAD choosing the steps (132 atoms): 2,189 s on 16 vCPUs (Intel Xeon).", "rev-vdW-DF2 relaxation of a slab in our DFT code (112 atoms): 81 s on 16 vCPUs (AMD EPYC).", "rev-vdW-DF2 single point on a slab in our DFT code, with a search for lower electronic states, 3 runs (112 to 132 atoms): 57 to 543 s each on 16 vCPUs (AMD EPYC, Intel Xeon).", "r²SCAN+rVV10 single point on a slab in our DFT code, with a search for lower electronic states, 2 runs (112 to 132 atoms): 201 to 245 s each on 16 vCPUs (AMD EPYC).", "optB88-vdW single point on a slab in our DFT code, with a search for lower electronic states, 2 runs (112 to 132 atoms): 75 to 79 s each on 16 vCPUs (AMD EPYC, Intel Xeon).", "RPBE single point on a slab in our DFT code, with a search for lower electronic states, 2 runs (112 to 132 atoms): 50 to 91 s each on 16 vCPUs (AMD EPYC, Intel Xeon).", "searches for saddles and their ends with a learned potential, and not DFT (132 atoms): 32 s on one shared H100.", "rev-vdW-DF2 force constants of an adsorbate by finite differences in our DFT code, 4 runs (132 atoms): 838 to 2,026 s each on 16 vCPUs (AMD EPYC, Intel Xeon)."]}